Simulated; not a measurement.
{"formula": "Ba2SiO4", "space_group": "Pnma", "property": "relaxed structure and ground state", "method": {"name": "PBEsol", "program": "dft", "in_general": "The crystal is relaxed with density functional theory in a plane-wave PAW code, using PBEsol, a GGA functional, with spin. DFT starts from a learned potential's guess (PET-MAD or PET-OMat) where that lies near the starting structure, and from the starting structure too where the guess goes far. A few collinear magnetic orders are tried wherever a moment survives, and the relaxation keeps the starting symmetry unless such an order lowers it. All this is at 0 K, for perfectly ordered crystals, without zero-point energy, spin–orbit coupling, a Hubbard U or long-range dispersion forces."}, "values": {"volume_Å3_per_atom": 15.62, "density_g_per_cm3": 5.57, "formation_energy_eV_per_atom": -3.076, "band_gap_eV": 4.89, "least_direct_gap_eV": 4.89, "magnetic_order": "none"}, "structure": {"cell": {"a": 7.459, "b": 5.75, "c": 10.197}, "sites": [["Ba", "4c", 0.009, 0.25, 0.1941], ["Ba", "4c", 0.3403, 0.25, 0.9171], ["Si", "4c", 0.2726, 0.25, 0.5789], ["O", "4c", 0.1938, 0.25, 0.4269], ["O", "4c", 0.4919, 0.25, 0.584], ["O", "8d", 0.1915, 0.0157, 0.6493]], "relaxed_in": "PBEsol", "starting_structure": "a calculated one from the Materials Project", "before_relaxation": {"space_group": "Pnma", "cell": {"a": 7.559, "b": 5.828, "c": 10.284}, "sites": [["Ba", "4c", 0.0081, 0.25, 0.1937], ["Ba", "4c", 0.3398, 0.25, 0.9149], ["Si", "4c", 0.2717, 0.25, 0.5801], ["O", "4c", 0.1927, 0.25, 0.4303], ["O", "4c", 0.4873, 0.25, 0.5839], ["O", "8d", 0.1935, 0.0198, 0.6509]]}}, "notes_on_the_results": {"notes": ["Relaxed Ba₂SiO₄: space group Pnma, 28 atoms in the primitive cell, 15.62 Å³ per atom, 5.57 g/cm³", "Neighbours: Ba1 has 9 O at 2.66 to 3.09 Å. Ba2 has 10 O at 2.60 to 3.24 Å and 1 Si at 3.22 Å [1 more O at 3.58 Å]. Si has 4 O (3 at 1.64 and 1 at 1.66 Å) [SiO₄ tetrahedron, angles 106 to 113°]. O1 has 1 Si at 1.66 Å and 5 Ba at 2.66 to 3.08 Å. O2 has 1 Si at 1.64 Å and 4 Ba (1 at 2.60, 1 at 2.84 and 2 at 3.09 Å). O3 has 1 Si at 1.64 Å and 5 Ba at 2.67 to 3.24 Å. The shortest Ba–Ba distance is 3.75 Å.", "Formation energy: −3.076 eV per atom, from bcc Ba (space group Im-3m), Si (space group Fd-3m) and O₂ molecules.", "Magnetism: no moments survive from a start with parallel spins.", "Band gap (PBEsol): 4.89 eV, direct, at Γ. The valence bands are as high at a point near k = (0, 0.27, 0), to within 0.01 eV. Here k is in the reciprocal axes of the conventional cell."]}, "run_times": {"this_calculation": ["PBEsol single point, 2 runs (28 atoms): 23 s (90 k-points) and 39 s (24 k-points, spin-polarised) on 4 vCPUs (Intel Xeon).", "PBEsol relaxation (28 atoms, 24 k-points, 7 steps): 95 s on 4 vCPUs (Intel Xeon).", "PBEsol single point with band energies (28 atoms, 24 k-points, bands at 57 k-points): 15 s on 16 vCPUs (Intel Xeon).", "PBEsol single point with band energies (28 atoms, 24 k-points, bands at 11 k-points): 24 s on 4 vCPUs (Intel Xeon).", "Together these used 16 vCPU-minutes."]}}